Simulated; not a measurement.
{"property": "binding energies and charge levels of a defect pair", "host": "wurtzite GaN", "formula": "GaN", "space_group": "P6_3mc", "defect": "C on a site of Ga next to Sn on a site of Ga", "symbol": "C_Ga–Sn_Ga", "method": "The defects' values and the gaps are calculated by DFT, and not measured. The main ones are the hybrid HSE06's, with r²SCAN's beside them where those were obtained. The program is the DFT code, a plane-wave PAW code, at 420 eV, with one mean-value k-point in each supercell. In every functional the cell is held at r²SCAN's lattice, and the host's sites and the distances between them are r²SCAN's. At each charge r²SCAN relaxed many starts in the small cell (sites, bonds made or broken, spins and random moves), and the best of those in the main cell. HSE06 then relaxed the best few at the charges that might be stable, with further starts where a carrier might settle on one atom. Charged cells have Kumagai and Oba's correction (Phys. Rev. B 89, 195205), by our own code, with the static permittivity. Band edges are the perfect crystal's in the same functional, a hybrid's from a coarse mesh plus r²SCAN's change to a fine one, and they aren't shifted to the measured gap. As a check of the size, r²SCAN's lowest structures were relaxed again in the large cell. There is no spin–orbit coupling, dispersion term or vibrational energy. Each run's spin is collinear and fixed. Open shells with no net spin were tried only on dangling bonds in a covalent crystal, or where some moments had turned over by themselves. Holes on separate anions were mostly tried only with parallel spins, so their net spin is undecided.", "known_error": "Against 60 measured levels of pairs, most of them in Si and none a deep one in an oxide, this method's HSE06 missed by 0.09 eV on average and by at most 0.42, so close levels or spins may be in the wrong order, and 14 of the 60 came out metastable or at or beyond a band's edge. Against 18 measured binding energies HSE06 missed by 0.21 eV on average and by at most 0.74, nearly always binding too strongly. Other functionals' values weren't checked against measurements. Levels in wide-gap oxides and nitrides are probably less sure, since they move with the share of exact exchange. The large cell moved about 95% of r²SCAN's levels and bindings by 0.09 eV or less, though it tends to move a layered host's further. Searching 61 defects again, with three times the random moves, found a lower state in HSE06 for 5 of them, by 0.2 to 0.5 eV, and at 7 of 183 stable charges.", "definitions": "The two parts are nearest neighbours of their kinds of site, and an interstitial lies beside its partner or on an atom beside it. A binding energy is the separate parts' energy less the pair's, so it's positive where they attract. At a fixed charge the parts share it in the cheapest way that their counted states allow, which may leave a hole (h⁺) or an electron (e⁻) to the crystal. At a given Fermi level each has its own stable charge, and electrons come and go at that level. A neutral defect is the lowest of its neutral state and its charged ones with their carriers given to the crystal, at the band's edge or self-trapped. Each charge has the lowest sites, shape and spin that were found for it, so a level may join states on unlike sites. Levels are thermodynamic. Stable charges, structures and unlabelled values are HSE06's. A level at or just beyond an edge is of a localised state, and may lie inside the real gap, above all where HSE06's is too narrow. Another functional's values are for the same charges, from its own valence band, and may lie outside its own gap. They're left out where no such state was obtained in it, or its lowest isn't counted. A state isn't counted if a carrier has over 30% of its weight spread on the far half of the atoms, so shallow, hydrogen-like levels are missing, and such a donor or acceptor shows as charged across the gap. Nor is one in which the host breaks down at an extreme charge, by joining its anions with more holes than the parts bring or by further atoms leaving their sites, though most that have a milder charge's shape do count, as do most pairs with v_O at +2. Such states weren't searched in full. A state's energy is its cell's less the perfect cell's, with its electrons exchanged at the valence band's top and no reservoir for its atoms. Its nearest atoms are in Å from its middle. An atom's moment is the spin in its share of the cell, which can be a neighbour's dangling bond's. A small v is a vacancy.", "notes_with_values_in_HSE06_unless_they_name_another_method": [], "band_gap_eV": {"HSE06": 3.2, "r2SCAN": 2.35}, "binding_energies": {"at_fixed_charge": [{"reaction": "C_Ga(+1) + Sn_Ga(+1) → C_Ga–Sn_Ga(+2)", "binding_eV": {"HSE06": -0.34, "r2SCAN": -0.33, "r2SCAN_in_the_large_cell": -0.36}}, {"reaction": "C_Ga(+1) + Sn_Ga(+1) + 2 e⁻ → C_Ga–Sn_Ga(0)", "binding_eV": {"HSE06": 1.71}}], "by_fermi_level_in_HSE06": [{"fermi_level": "the valence band's top", "reaction": "C_Ga(+2) + Sn_Ga(+1) + e⁻ → C_Ga–Sn_Ga(+2)", "binding_eV": {"HSE06": -0.5}}, {"fermi_level": "mid-gap", "reaction": "C_Ga(+1) + Sn_Ga(+1) → C_Ga–Sn_Ga(+2)", "binding_eV": {"HSE06": -0.34}}, {"fermi_level": "the conduction band's bottom", "reaction": "C_Ga(+1) + Sn_Ga(+1) + 2 e⁻ → C_Ga–Sn_Ga(0)", "binding_eV": {"HSE06": 1.71}}], "between_neutral_defects_in_HSE06": {"binding_eV": {"HSE06": 1.71}, "with_their_carriers_in_the_crystal": ["C_Ga(+1)", "Sn_Ga(+1)"]}, "further_apart_in_r2SCAN": {"charge": 2, "about": "Some pairings beyond nearest neighbours, on the nearest pair's kinds of site, each relaxed once at its spin, with no search. A negative energy means that it's bound more strongly.", "pairings": [{"sites_apart_Å": 4.5, "energy_above_the_nearest_pair_eV": {"r2SCAN": -0.03}}, {"sites_apart_Å": 4.5, "energy_above_the_nearest_pair_eV": {"r2SCAN": -0.02}}, {"sites_apart_Å": 4.5, "energy_above_the_nearest_pair_eV": {"r2SCAN": -0.01}}]}}, "stable_charges_in_HSE06": [2, 0], "charge_transition_levels": [{"transition": "(+2/0)", "above_valence_band_eV": {"HSE06": 2.17, "r2SCAN": 1.58, "r2SCAN_in_the_large_cell": 1.57}, "below_conduction_band_in_HSE06_eV": 1.03}], "levels_of_metastable_charges_between": [{"transition": "(+2/+1)", "above_valence_band_eV": {"HSE06": 2.32, "r2SCAN": 1.64}, "below_conduction_band_in_HSE06_eV": 0.88}, {"transition": "(+1/0)", "above_valence_band_eV": {"HSE06": 2.02, "r2SCAN": 1.52}, "below_conduction_band_in_HSE06_eV": 1.18}], "parts_alone": {"C_Ga": {"stable_charges_in_HSE06": [2, 1], "charge_transition_levels": [{"transition": "(+2/+1)", "above_valence_band_eV": {"HSE06": 0.16, "r2SCAN": -0.27, "r2SCAN_in_the_large_cell": -0.27}, "below_conduction_band_in_HSE06_eV": 3.04}]}, "Sn_Ga": {"stable_charges_in_HSE06": [1], "charge_transition_levels": []}}, "states": [{"method": "HSE06", "charge": 4, "stable_for_fermi_levels_eV": null, "net_spin_μB": 0, "structure": "One C lies 0.51 Å from a 4-fold site of Ga, with 3 N at 1.39 to 1.43 Å. One Sn lies on a 4-fold site of Ga, with 4 N at 2.02 to 2.14 Å. Those two atoms are 3.16 Å apart.", "energy_eV": {"HSE06": 1292.528}, "of_which_Kumagai_Oba_correction_eV": 2.26}, {"method": "HSE06", "charge": 3, "stable_for_fermi_levels_eV": null, "net_spin_μB": 1, "structure": "One C lies 0.58 Å from a 4-fold site of Ga, with 3 N at 1.38 to 1.45 Å. One Sn lies on a 4-fold site of Ga, with 4 N at 2.02 to 2.19 Å. Those two atoms are 3.28 Å apart. Its largest moments, in μB, are 0.84 on N.", "energy_eV": {"HSE06": 1290.987}, "of_which_Kumagai_Oba_correction_eV": 1.428}, {"method": "HSE06", "charge": 2, "stable_for_fermi_levels_eV": [0.0, 2.17], "net_spin_μB": 0, "structure": "One C lies on a 4-fold site of Ga, with 4 N at 1.53 to 1.58 Å. One Sn lies on a 4-fold site of Ga, with 4 N at 2.02 to 2.11 Å. Those two atoms are 3.14 Å apart.", "energy_eV": {"HSE06": 1290.718}, "of_which_Kumagai_Oba_correction_eV": 0.643, "nearest_atoms": ["C -0.79 -1.36 0.01", "Sn 0.79 1.36 -0.01", "N -2.04 -2.07 -0.50", "N 0.50 -2.06 -0.51", "N -0.77 -1.32 1.58", "N -0.84 0.12 -0.54", "N 2.49 0.48 -0.66", "N 0.82 1.43 2.03", "N 0.80 3.30 -0.66"], "next_state_found": {"method": "HSE06", "higher_by_eV": {"HSE06": 0.06}, "net_spin_μB": 0, "structure": "One C lies 0.55 Å from a 4-fold site of Ga, with 3 N at 1.41 to 1.42 Å. One Sn lies on a 4-fold site of Ga, with 4 N at 1.97 to 2.06 Å. Those two atoms are 3.64 Å apart."}}, {"method": "HSE06", "charge": 1, "stable_for_fermi_levels_eV": null, "net_spin_μB": 1, "structure": "One C lies 0.70 Å from a 4-fold site of Ga, with 3 N at 1.34 to 1.43 Å. One Sn lies on a 4-fold site of Ga, with 4 N at 2.06 to 2.51 Å. Those two atoms are 3.41 Å apart. Its largest moments, in μB, are 0.33 on Sn, 0.12 on C and 0.12 on N.", "energy_eV": {"HSE06": 1293.038}, "of_which_Kumagai_Oba_correction_eV": 0.15}, {"method": "HSE06", "charge": 0, "stable_for_fermi_levels_eV": [2.17, 3.2], "net_spin_μB": 0, "structure": "One C lies 0.79 Å from a 4-fold site of Ga, with 3 N at 1.29 to 1.46 Å. One Sn lies on a 4-fold site of Ga, with 4 N at 2.12 to 2.71 Å. Those two atoms are 3.50 Å apart.", "energy_eV": {"HSE06": 1295.056}, "of_which_Kumagai_Oba_correction_eV": 0, "nearest_atoms": ["C 1.06 0.61 -1.25", "Sn -1.06 -0.61 1.25", "N 1.04 0.60 0.04", "N 0.57 1.82 -1.91", "N 1.86 -0.41 -1.91", "N -2.91 0.23 0.64", "N -1.26 -2.64 0.64", "N -1.28 -0.74 3.40", "Ga 3.65 0.29 -1.28", "Ga 2.07 3.03 -1.28"]}], "search": {"charges_tried": [-2, -1, 0, 1, 2, 3, 4], "r2SCAN_relaxations_in_the_small_cell": 411, "r2SCAN_relaxations_in_the_main_cell": 44, "HSE06_relaxations": 13}, "host_crystal": {"lattice": "relaxed in r²SCAN", "primitive_cell_Å": ["3.1830 0.0000 0.0000", "-1.5915 2.7566 0.0000", "0.0000 0.0000 5.1833"], "atoms_Å": ["Ga 0.0000 1.8377 0.0001", "Ga 1.5915 0.9189 2.5917", "N 0.0000 1.8377 1.9530", "N 1.5915 0.9189 4.5447"], "static_permittivity_in_r2SCAN_xx_yy_zz": [9.6, 9.6, 10.6], "supercells": {"small": {"atoms": 72, "nearest_image_Å": 9.9}, "main": {"atoms": 156, "nearest_image_Å": 12.6, "matrix": [[3, -1, 1], [-2, -3, 2], [1, -2, -2]], "k_point": [0.23, 0.27, 0.25]}, "large": {"atoms": 312, "nearest_image_Å": 16.4}}}, "run_times": ["search of many r²SCAN relaxations, four at a time, in the small cell, 11 runs (72 atoms): 705 to 1,591 s each on 16 vCPUs (AMD EPYC).", "r²SCAN relaxation, in the main cell, 49 runs: 49 to 370 s each on 8 vCPUs (AMD EPYC, Intel Xeon).", "HSE06 band edges, in the primitive cell (4 atoms): 11 s on 32 vCPUs (AMD EPYC).", "r²SCAN band edges, in the primitive cell, 2 runs (4 atoms): 6 to 9 s each on 32 vCPUs (AMD EPYC).", "HSE06 relaxation, in the main cell, 14 runs: 6 to 15 s each on one H100.", "r²SCAN relaxation, in the large cell: 58 s on 32 vCPUs (AMD EPYC).", "r²SCAN relaxation, in the large cell, 2 runs: 6 to 7 s each on one H100."]}